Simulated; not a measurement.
{"title": "Co-reactant's ligand exchange, on α-cristobalite SiO₂(101) with 4.9 single silanols per nm²: first Si₃H₈ binds at O–H and loses SiH₃ as SiH₄; and in this step H₂O replaces the grafted group's SiH₃ with OH, releasing SiH₄", "sort": "co-reactant's ligand exchange", "process": "Steps of this sort occur in a co-reactant's half-cycle of atomic layer deposition. These molecules and this surface are one of many combinations that were calculated for comparison, and need not be a working process.", "equation": "O–SiH₂(SiH₃)* + H₂O → O–SiH₂(OH)* + SiH₄", "notation": "A star marks what is bound to the surface. The atoms before a grafted atom count the surface's hydrogens that its ligands have taken, and it may be bonded to more. SiH₃ is silyl.", "surface": "α-cristobalite SiO₂(101) with 4.9 single silanols per nm², carrying the product of O–H* + Si₃H₈ → O–SiH₂(SiH₃)* + SiH₄. Its Si atom is bonded to one O of the face's own", "molecules": ["Si₃H₈, trisilane", "H₂O, water", "SiH₄, silane"], "series": [{"series": "on several surfaces: first Si₃H₈ binds at X–H and loses SiH₃ as SiH₄; and in this step H₂O replaces the grafted group's SiH₃ with OH, releasing SiH₄", "what_changes": "the surface", "here": "α-cristobalite SiO₂(101) with 4.9 single silanols per nm²"}, {"series": "on α-cristobalite SiO₂(101) with 4.9 single silanols per nm²: first SiH₂L₂ binds at O–H and loses L as HL; and in this step H₂O replaces the grafted group's L with OH, releasing HL", "what_changes": "the ligand L", "here": "SiH₃"}, {"series": "on α-cristobalite SiO₂(101) with 4.9 single silanols per nm²: first Si₃H₈ binds at O–H and loses SiH₃ as SiH₄; and in this step H₂O replaces the grafted group's L with OH, releasing HL", "what_changes": "which ligand L reacts", "here": "SiH₃"}, {"series": "on α-cristobalite SiO₂(101) with 4.9 single silanols per nm²: first Si₃H₈ binds at O–H and loses SiH₃ as SiH₄; and in this step HY replaces the grafted group's SiH₃ with Y, releasing SiH₄", "what_changes": "the molecule HY", "here": "H₂O"}, {"series": "on α-cristobalite SiO₂(101) with 4.9 single silanols per nm²: first Si₃H₈ binds at O–H and loses SiH₃ as SiH₄; and in this step H₂O replaces the grafted group's SiH₃ with OH, releasing SiH₄, with or without a helper, whose own adsorption counts in energies from the gas", "what_changes": "the helping molecule", "here": "none"}], "method": {"slab": "The slab was cut from the bulk crystal, with two sheets of tetrahedra. Its lowest layers are held at the bulk's places, and their cut bonds are capped with H. Its top was annealed with the learned potential PET-MAD-S 1.6, and r²SCAN+rVV10 then chose among several forms. The cell has r²SCAN+rVV10's own lattice constants. For this record DFT relaxed all but the 40 held atoms of the slab's 118 (Si₃₄H₂₀O₆₄), in a periodic cell of 12.86 by 12.86 Å at 99° (1.63 nm²) that is 25 Å high. Any DFT that went into making the slab beforehand, as for its lattice constants, was done in our DFT code, another plane-wave PAW code.", "dft": "Plane-wave PAW DFT in VASP 6.6.1, with a cutoff of 500 eV, the Γ point alone, Gaussian smearing of 0.01 eV and a dipole correction. Each gas is one molecule in a box, at the same cutoff. The PAW datasets are VASP's H_GW, O_GW_new and Si, whose projectors are applied in real space on slabs. Structures were converged on r²SCAN+rVV10's own forces, to 0.03 eV/Å unless a doubt says otherwise, by our optimiser, in which a learned potential only chooses the next point. Each energy is then a single point from a fresh start, with its total moment held at a whole number. Where a closed shell on a slab had orbitals that polarise easily, or a narrow gap, a start with opposed moments was tried too, and a triplet if that won, if the gap was narrow or, in r²SCAN+rVV10, if one atom had filled and empty levels close together. A molecule with a small gap was tried at other total moments. Other methods began from r²SCAN+rVV10's moments, and on a slab kept an open shell's total. The lowest state is given, and that search can miss a lower one. The values in HSE06-D3(BJ), rev-vdW-DF2 and RPBE are such single points on r²SCAN+rVV10's structures, and not those methods' own minima or saddles. RPBE has no dispersion term, so can put a state that dispersion binds, as it does a large adsorbed molecule, far too high. Short launches in RPBE start each run, seed its spins, and print the charges of r²SCAN+rVV10's orbitals, which they then hold still. Their energies and forces, of which VASP can warn, aren't used.", "search": "Paths were searched with the potential PET-MAD (PET-MAD-S 1.6, learned from r²SCAN without spin), with D3(BJ) added. From 3 choices of reacting atoms it relaxed 207 poses with the bonds half made, tried to climb from 26 of them to saddles, and drove the bonds from 20 other starts, and found 11 paths, repeats included. The choices were of these sorts: at the grafted Si, with the molecule's hydrogen going straight to the SiH₃; at the grafted Si, with the molecule's proton passed on by an OH bonded to one Si. A second learned potential made 139 further searches for saddles and relaxed 200 poses of the adsorbed gas. The path that is given began as the second potential's proposal. 6 of the lowest paths were then tried in DFT. The record gives one that runs downhill from the gas if there is one, and otherwise the lowest, preferring those without side reactions. Each saddle has a negative curvature in DFT, and was followed down on both sides. A lower path, or another reaction altogether, may exist. Any barrier between the gas and the path's start wasn't searched for in DFT.", "clusters": "A value “on a cluster” is the slab's in HSE06-D3(BJ), plus the named method's less HSE06-D3(BJ)'s on H8O2Si2, which is cut from each structure around the reacting atoms, with H on its 1 cut bonds. A gas is its own cluster. Those runs are PySCF's, all-electron and scalar-relativistic (X2C), with density fitting and no counterpoise correction. The functionals are in x2c-TZVPPall with added diffuse functions, and the VV10 and rVV10 terms are evaluated on densities that were converged without them. CCSD(T) is on restricted Hartree–Fock orbitals in x2c-TZVPPall, with a frozen core, and without the empty natural orbitals that MP2 and HSE06 hardly fill. MP2 adds those orbitals and the step to x2c-QZVPPall with diffuse functions, without extrapolating. Whatever the cluster leaves out, such as most of a molecule's binding by dispersion, stays the hybrid's. As a test of the cut, the change from r²SCAN+rVV10 to HSE06-D3(BJ) in the barrier differs by 0.01 eV between cluster and slab, or 1% of that value. In six other cases, ωB97M-V's values on a cluster lay a mean 0.07 eV (6%) from its values on the whole slab in our DFT code, mostly binding more, and 0.19 eV (25%) for one adsorption.", "zero_point_terms": "They are harmonic, from the vibrations of 11 atoms at and around the reacting bonds, with all the others held. Each is for r²SCAN+rVV10's own states, and needn't suit a method whose value is between others. DFT's are from central differences of 0.03 Å, which soften the turning of an X–H, so that a free H₂'s or HF's reads up to about 200i cm⁻¹. "}, "known_errors": ["This sort of step missed our check against measurements. Against 4 measured apparent activation energies, of silanes with silica's OH and of water with Al–CH₃, with zero-point terms added, r²SCAN+rVV10 was off by 0.27 eV on average (31% of their mean size), and too low in 2. On the same structures the error was 0.26 eV (30%) in HSE06-D3(BJ), 0.28 eV (33%) in rev-vdW-DF2, 0.48 eV (56%) in RPBE. Of 5 differences over 0.3 eV between those cases, r²SCAN+rVV10 had the right sign in 3, and was off by 0.45 eV (55%) on average. One reference was measured in supercritical CO₂, and one is our slope through two measured rates. No barrier of a metal precursor, or on a nitride, was checked. As a rough test of energies, one molecule's ligand exchanges in r²SCAN+rVV10 released this share of a whole cycle's measured heat, which includes the film's condensation: 72% for Al₂O₃. These checks, and any counts of repeated searches, are from calculations in our DFT code, another code. On our DFT code's structures for 81 cases, VASP's barriers and energies differed from that code's by a mean 0.016 eV in r²SCAN+rVV10 (1.4% of their mean size), by 0.009 eV or less in HSE06-D3(BJ) and RPBE (under 1%), and by 0.031 eV in rev-vdW-DF2 (3%). In the 38 quickest of 64 cases that were repeated whole, r²SCAN+rVV10's values differed by a median 0.013 eV (1%). But three of those searches ended with another path or site, and had values up to fourfold, or 1.5 eV, apart.", "In 97 random steps of this kind, searched with one potential, a second search with twice the tries found a path more than 0.1 eV lower, or one with no barrier, in 16, where barriers averaged 0.9 eV. Three slower ones hadn't ended, and neither search can find a mechanism that wasn't among its routes.", "In our DFT code, a finer k-mesh moved barriers and reaction energies by under 0.01 eV on average (under 1%), and by 0.17 eV at most.", "Energies are electronic ones, extrapolated to no smearing, with no zero-point, thermal or entropy terms and no spin–orbit coupling. They hold for this slab and coverage, and the slab's size wasn't varied for this case."], "reacting_bonds": {"site_and_mechanism": "at the grafted Si, with the molecule's hydrogen going straight to the SiH₃", "bonds_to_form": ["H120–Si115", "Si112–O119"], "bonds_to_break": ["O119–H120", "Si112–Si115"]}, "outcome": "One saddle was found on the path.", "values": [{"quantity": "barrier", "definition": "The energy of the saddle less that of the adsorbed complex. The path itself starts 0.25 eV above the latter, and no barrier between those two was calculated.", "eV": {"r²SCAN+rVV10": 1.5, "CCSD(T) on a cluster": 1.73, "HSE06-D3(BJ)": 1.56, "rev-vdW-DF2": 1.48, "RPBE": 1.58, "ωB97M-V on a cluster": 1.58}, "agreement": "The slab's 3 methods with dispersion span 0.08 eV, or 5% of r²SCAN+rVV10's value.", "zero_point_term_to_add_eV": {"r²SCAN+rVV10": -0.06}}, {"quantity": "saddle's energy from the gas", "definition": "The energy of the saddle less that of the reactants apart. It's negative where the saddle lies below the gas's level.", "eV": {"r²SCAN+rVV10": 0.77, "CCSD(T) on a cluster": 1.02, "HSE06-D3(BJ)": 0.84, "rev-vdW-DF2": 0.81, "RPBE": 1.26, "ωB97M-V on a cluster": 0.87}, "agreement": "The slab's 3 methods with dispersion agree on the sign, and span 0.07 eV, or 9% of r²SCAN+rVV10's value. RPBE, without dispersion, has the same sign as r²SCAN+rVV10.", "zero_point_term_to_add_eV": {"r²SCAN+rVV10": 0.05}}, {"quantity": "reverse barrier", "definition": "The energy of the saddle less that of the path's end.", "eV": {"r²SCAN+rVV10": 2.46, "CCSD(T) on a cluster": 2.77, "HSE06-D3(BJ)": 2.39, "rev-vdW-DF2": 2.37, "RPBE": 2.46, "ωB97M-V on a cluster": 2.63}, "agreement": "The slab's 3 methods with dispersion span 0.09 eV, or 4% of r²SCAN+rVV10's value.", "zero_point_term_to_add_eV": {"r²SCAN+rVV10": -0.01}}, {"quantity": "adsorption energy", "definition": "The energy of the adsorbed complex less that of the reactants apart. It's negative where the gas binds, before it reacts. Only places near the reacting sites were searched.", "eV": {"r²SCAN+rVV10": -0.74, "CCSD(T) on a cluster": -0.7, "HSE06-D3(BJ)": -0.72, "rev-vdW-DF2": -0.67, "RPBE": -0.32, "ωB97M-V on a cluster": -0.71}, "agreement": "The slab's 3 methods with dispersion agree on the sign, and span 0.07 eV, or 9% of r²SCAN+rVV10's value. RPBE, without dispersion, has the same sign as r²SCAN+rVV10.", "zero_point_term_to_add_eV": {"r²SCAN+rVV10": 0.1}}, {"quantity": "reaction energy", "definition": "The energy of the products apart less that of the reactants apart. It's negative where the step releases energy. The surface after was relaxed from this path's end, and may not be in its lowest form.", "eV": {"r²SCAN+rVV10": -1.44, "CCSD(T) on a cluster": -1.46, "HSE06-D3(BJ)": -1.24, "rev-vdW-DF2": -1.31, "RPBE": -1.28, "ωB97M-V on a cluster": -1.47}, "agreement": "The slab's 3 methods with dispersion agree on the sign, and span 0.20 eV, or 14% of r²SCAN+rVV10's value. RPBE, without dispersion, has the same sign as r²SCAN+rVV10.", "zero_point_term_to_add_eV": {"r²SCAN+rVV10": 0.02}}, {"quantity": "reaction energy to the lowest product found", "definition": "The same equation's energy, to the lowest product of a separate search over sites and conformers, which a learned potential proposed and DFT relaxed. No path to that product was calculated. This case's series take this value. Its route or site, before it relaxed: at the grafted Si, with the molecule's hydrogen going straight to the SiH₃. In it Si112 is bonded to H114, H113, O105 and O119; O119 is bonded to H121 and Si112.", "eV": {"r²SCAN+rVV10": -1.49, "HSE06-D3(BJ)": -1.27, "rev-vdW-DF2": -1.36, "RPBE": -1.34}, "agreement": "The slab's 3 methods with dispersion agree on the sign, and span 0.22 eV, or 15% of r²SCAN+rVV10's value. RPBE, without dispersion, has the same sign as r²SCAN+rVV10."}, {"quantity": "reaction energy before anything leaves", "definition": "The energy of the path's end less that of the reactants apart.", "eV": {"r²SCAN+rVV10": -1.69, "CCSD(T) on a cluster": -1.75, "HSE06-D3(BJ)": -1.55, "rev-vdW-DF2": -1.56, "RPBE": -1.2, "ωB97M-V on a cluster": -1.76}, "agreement": "The slab's 3 methods with dispersion agree on the sign, and span 0.14 eV, or 8% of r²SCAN+rVV10's value. RPBE, without dispersion, has the same sign as r²SCAN+rVV10.", "zero_point_term_to_add_eV": {"r²SCAN+rVV10": 0.06}}, {"quantity": "desorption energy of what leaves", "definition": "The energy of the products apart less that of the path's end. It includes the surface's relaxation afterwards, and no barrier to it was searched for.", "eV": {"r²SCAN+rVV10": 0.26, "CCSD(T) on a cluster": 0.29, "HSE06-D3(BJ)": 0.31, "rev-vdW-DF2": 0.25, "RPBE": -0.09, "ωB97M-V on a cluster": 0.29}, "agreement": "The slab's 3 methods with dispersion agree on the sign, and span 0.06 eV, or 23% of r²SCAN+rVV10's value. RPBE, without dispersion, has the opposite sign to r²SCAN+rVV10.", "zero_point_term_to_add_eV": {"r²SCAN+rVV10": -0.04}}], "rate_constants": {"about": "log₁₀ of rates in s⁻¹ over one saddle at one site, by harmonic transition-state theory. Each takes its method's energies, and r²SCAN+rVV10's quantum vibrations of the atoms that the zero-point terms cover, with those under 50 cm⁻¹ raised to that. The spread is that of the methods with dispersion. It isn't the whole error, since tunnelling, other paths, anharmonic motion and the other atoms' entropy are left out. None is given where a barrier is too low for the theory, or from a molecule that the method binds by under 3kT. They haven't been checked against measurements, and aren't rates of growth or etching.", "tables": [{"of": "From the gas over the saddle. It's for a free site and an ideal gas at 1 Torr, and holds while adsorbed molecules mostly desorb again. None is given where they would mostly fill the site.", "rates": [{"celsius": 100, "log10_per_second": {"r²SCAN+rVV10": -9.5, "CCSD(T) on a cluster": -13.0, "HSE06-D3(BJ)": -10.5, "rev-vdW-DF2": -10.1, "RPBE": -16.2, "ωB97M-V on a cluster": -11.0}, "spread_in_decades": 3.5}, {"celsius": 200, "log10_per_second": {"r²SCAN+rVV10": -7.3, "CCSD(T) on a cluster": -10.1, "HSE06-D3(BJ)": -8.1, "rev-vdW-DF2": -7.8, "RPBE": -12.6, "ωB97M-V on a cluster": -8.5}, "spread_in_decades": 2.8}, {"celsius": 300, "log10_per_second": {"r²SCAN+rVV10": -5.9, "CCSD(T) on a cluster": -8.1, "HSE06-D3(BJ)": -6.6, "rev-vdW-DF2": -6.3, "RPBE": -10.2, "ωB97M-V on a cluster": -6.9}, "spread_in_decades": 2.2}, {"celsius": 400, "log10_per_second": {"r²SCAN+rVV10": -4.9, "CCSD(T) on a cluster": -6.8, "HSE06-D3(BJ)": -5.4, "rev-vdW-DF2": -5.2, "RPBE": -8.6, "ωB97M-V on a cluster": -5.7}, "spread_in_decades": 1.9}]}, {"of": "From the adsorbed complex over the saddle. The molecule can desorb instead, so this doesn't rank gases by how readily they react.", "rates": [{"celsius": 100, "log10_per_second": {"r²SCAN+rVV10": -7.8, "CCSD(T) on a cluster": -10.9, "HSE06-D3(BJ)": -8.6, "rev-vdW-DF2": -7.6, "RPBE": -8.9, "ωB97M-V on a cluster": -8.9}, "spread_in_decades": 3.3}, {"celsius": 200, "log10_per_second": {"r²SCAN+rVV10": -3.8, "CCSD(T) on a cluster": -6.2, "HSE06-D3(BJ)": -4.4, "rev-vdW-DF2": -3.6, "RPBE": -4.6, "ωB97M-V on a cluster": -4.7}, "spread_in_decades": 2.6}, {"celsius": 300, "log10_per_second": {"r²SCAN+rVV10": -1.1, "CCSD(T) on a cluster": -3.1, "HSE06-D3(BJ)": -1.7, "rev-vdW-DF2": -1.0, "RPBE": -1.9, "ωB97M-V on a cluster": -1.9}, "spread_in_decades": 2.1}, {"celsius": 400, "log10_per_second": {"r²SCAN+rVV10": 0.7, "CCSD(T) on a cluster": -1.0, "HSE06-D3(BJ)": 0.2, "rev-vdW-DF2": 0.8, "RPBE": 0.1, "ωB97M-V on a cluster": 0.1}, "spread_in_decades": 1.8}]}, {"of": "Backwards from the path's end over the saddle. The molecule can desorb instead, so this doesn't rank gases by how readily they react.", "rates": [{"celsius": 100, "log10_per_second": {"r²SCAN+rVV10": -21.8, "CCSD(T) on a cluster": -25.9, "HSE06-D3(BJ)": -20.9, "rev-vdW-DF2": -20.6, "RPBE": null, "ωB97M-V on a cluster": -24.1}, "spread_in_decades": 5.3}, {"celsius": 200, "log10_per_second": {"r²SCAN+rVV10": -14.8, "CCSD(T) on a cluster": -18.1, "HSE06-D3(BJ)": -14.1, "rev-vdW-DF2": -13.9, "RPBE": null, "ωB97M-V on a cluster": -16.7}, "spread_in_decades": 4.2}, {"celsius": 300, "log10_per_second": {"r²SCAN+rVV10": -10.3, "CCSD(T) on a cluster": -13.0, "HSE06-D3(BJ)": -9.7, "rev-vdW-DF2": -9.5, "RPBE": null, "ωB97M-V on a cluster": -11.8}, "spread_in_decades": 3.5}, {"celsius": 400, "log10_per_second": {"r²SCAN+rVV10": -7.1, "CCSD(T) on a cluster": -9.4, "HSE06-D3(BJ)": -6.6, "rev-vdW-DF2": -6.4, "RPBE": null, "ωB97M-V on a cluster": -8.4}, "spread_in_decades": 3.0}]}]}, "notes": ["HSE06-D3(BJ)'s exact exchange is on VASP's coarser grid (PRECFOCK = Fast). "], "states": {"about": "All of these are r²SCAN+rVV10's, unless a key names another method. An atom's number is its place in the cell, and a bonded neighbour is any atom within about 1.3 times the sum of the covalent radii, which at a saddle can be a mere contact. Energies count from the surface before the step, with any arriving gas far away. An imaginary wavenumber is from DFT's curvature along a direction that the optimiser's model gave, so its size is roughly a lower limit. Stiff vibrations are the harmonic ones above 1300 cm⁻¹, of the atoms around the reacting bonds alone. A slab's gap and edges are those of the whole thin slab at its k-points, surface states and underside included, so they aren't the material's own. Where a molecule has no bound empty level, its LUMO is a state of its box. The dipole is the whole cell's, and is positive where its positive end is on top. Bader's charges are from VASP's smooth valence density, in basins that critic2 found, and in tests lay up to 0.23 e from those of our DFT code (about 6% of Si's, and 10% of H's). ", "in_order": [{"state": "the surface before the step", "is": "a minimum", "lengths_Å": {"Si112–Si115": 2.34}, "stiff_vibrations_per_cm": [2196, 2203, 2212, 2220, 2237], "bonded_neighbours_Å": {"Si112": "H114 1.48, H113 1.49, O105 1.65, Si115 2.34", "Si115": "H118 1.48, H116 1.48, H117 1.49, Si112 2.34"}, "bader_charges_e": {"Si112": 1.97, "Si115": 2.06}, "gap_eV": {"r²SCAN+rVV10": 5.69, "HSE06-D3(BJ)": 6.36}, "band_edges_from_the_vacuum_eV": {"r²SCAN+rVV10": {"highest_filled": -7.14, "lowest_empty": -1.45}, "HSE06-D3(BJ)": {"highest_filled": -7.66, "lowest_empty": -1.3}}, "dipole_e_Å": 0.04}, {"state": "the arriving gas", "is": "a molecule of H₂O", "lengths_Å": {"O119–H120": 0.96}, "stiff_vibrations_per_cm": [1629, 3778, 3882], "bonded_neighbours_Å": {"O119": "H120 0.96, H121 0.96", "H120": "O119 0.96"}, "bader_charges_e": {"O119": -1.25, "H120": 0.62}, "homo_lumo_gap_eV": {"r²SCAN+rVV10": 7.19, "HSE06-D3(BJ)": 7.95}}, {"state": "the adsorbed complex", "is": "a minimum off the path, the lowest that was found with the gas whole, which may lie at another site", "energy_eV": -0.74, "lengths_Å": {"O119–H120": 0.98, "O119–H111": 1.76, "H120–O100": 1.82}, "stiff_vibrations_per_cm": [1646, 2196, 2202, 2221, 2235, 2254, 3439, 3830], "bonded_neighbours_Å": {"O100": "H104 0.97, Si76 1.64", "H111": "O108 0.97", "O119": "H121 0.96, H120 0.98", "H120": "O119 0.98"}, "bader_charges_e": {"O100": -1.48, "H111": 0.76, "O119": -1.32, "H120": 0.68, "sum over the atoms from the gas": 0.02}, "gap_eV": {"r²SCAN+rVV10": 5.91, "HSE06-D3(BJ)": 6.58}, "dipole_e_Å": 0.25}, {"state": "the path's start", "is": "a minimum", "energy_eV": -0.49, "lengths_Å": {"H120–Si115": 3.7, "Si112–O119": 3.52, "O119–H120": 0.96, "Si112–Si115": 2.35}}, {"state": "the saddle", "is": "a saddle", "energy_eV": 0.77, "lengths_Å": {"H120–Si115": 2.34, "Si112–O119": 1.77, "O119–H120": 1.01, "Si112–Si115": 2.91}, "angles_deg": {"O119–H120–Si115": 132, "Si112–Si115–H120": 48, "H120–O119–Si112": 101, "Si115–Si112–O119": 79}, "imaginary_wavenumber_per_cm": 278, "stiff_vibrations_per_cm": [1445, 1996, 2091, 2136, 2188, 2267, 2865, 2944], "bonded_neighbours_Å": {"Si112": "H114 1.47, H113 1.49, O105 1.64, O119 1.77, Si115 2.91", "Si115": "H117 1.50, H118 1.51, H116 1.53, Si112 2.91", "O119": "H120 1.01, H121 1.01, Si112 1.77", "H120": "O119 1.01"}, "bader_charges_e": {"Si112": 2.82, "Si115": 1.44, "O119": -1.49, "H120": 0.66}, "gap_eV": {"r²SCAN+rVV10": 3.79, "HSE06-D3(BJ)": 4.38}, "dipole_e_Å": -0.22}, {"state": "the path's end", "is": "a minimum", "energy_eV": -1.69, "lengths_Å": {"H120–Si115": 1.48, "Si112–O119": 1.64, "O119–H120": 3.3, "Si112–Si115": 4.4}, "stiff_vibrations_per_cm": [2200, 2224, 2235, 2255, 2270, 2273, 3469], "bonded_neighbours_Å": {"Si112": "H114 1.47, H113 1.48, O105 1.64, O119 1.64", "Si115": "H116 1.48, H120 1.48, H117 1.48, H118 1.49", "O119": "H121 0.98, Si112 1.64", "H120": "Si115 1.48"}, "bader_charges_e": {"Si112": 2.94, "Si115": 2.56, "O119": -1.49, "H120": -0.63}, "gap_eV": {"r²SCAN+rVV10": 6.57, "HSE06-D3(BJ)": 7.58}, "dipole_e_Å": 0.04}, {"state": "the surface after the step", "is": "a minimum", "lengths_Å": {"Si112–O119": 1.64}, "stiff_vibrations_per_cm": [2234, 2271, 3469], "bonded_neighbours_Å": {"Si112": "H114 1.47, H113 1.48, O105 1.64, O119 1.64", "O119": "H121 0.98, Si112 1.64"}, "bader_charges_e": {"Si112": 2.94, "O119": -1.49}, "gap_eV": {"r²SCAN+rVV10": 6.51, "HSE06-D3(BJ)": 7.53}, "band_edges_from_the_vacuum_eV": {"r²SCAN+rVV10": {"highest_filled": -7.93, "lowest_empty": -1.42}, "HSE06-D3(BJ)": {"highest_filled": -8.8, "lowest_empty": -1.28}}, "dipole_e_Å": 0.04}, {"state": "the leaving gas", "is": "a molecule of SiH₄", "lengths_Å": {"H120–Si115": 1.48}, "stiff_vibrations_per_cm": [2231, 2241, 2242, 2243], "bonded_neighbours_Å": {"Si115": "H116 1.48, H117 1.48, H118 1.48, H120 1.48", "H120": "Si115 1.48"}, "bader_charges_e": {"Si115": 2.58, "H120": -0.65}, "homo_lumo_gap_eV": {"r²SCAN+rVV10": 8.76, "HSE06-D3(BJ)": 9.02}}]}, "structures": {"about": "Positions in Å of the reacting groups and the atoms that hold them, with the vacuum along +z. The slab is periodic in its plane, so two bonded atoms may be printed a cell apart. The minima and saddles are r²SCAN+rVV10's.", "the path's start": "O105 4.93 11.61 14.23; Si112 4.38 11.92 15.74; H113 5.53 12.19 16.63; H114 3.54 13.15 15.70; Si115 3.09 10.14 16.57; H116 3.19 8.93 15.73; H117 3.48 9.82 17.97; H118 1.65 10.54 16.61; O119 6.39 9.03 15.70; H120 6.39 8.47 16.48; H121 7.27 8.88 15.29", "the saddle": "O105 5.03 11.57 14.24; Si112 6.02 11.25 15.51; H113 7.34 11.76 15.08; H114 5.71 11.92 16.78; Si115 3.58 9.84 16.26; H116 2.83 9.13 15.14; H117 2.98 9.16 17.46; H118 2.84 11.15 16.23; O119 6.62 9.60 15.72; H120 5.76 9.10 15.89; H121 7.31 9.15 15.12", "the path's end": "O105 5.00 11.63 14.26; Si112 5.96 11.13 15.49; H113 7.22 11.90 15.50; H114 5.17 11.30 16.73; Si115 2.57 8.42 16.25; H116 2.05 7.37 15.34; H117 1.55 8.75 17.27; H118 2.84 9.66 15.47; O119 6.30 9.53 15.34; H120 3.83 8.00 16.91; H121 7.18 9.23 15.05"}, "run_times": ["search for the lowest product with the learned potential PET-MAD and D3(BJ), 2 runs (121 to 123 atoms): 602 to 695 s each on 16 vCPUs (AMD EPYC).", "first guesses at the step's saddles with the learned potential PET-MAD and D3(BJ), 2 runs (121 to 123 atoms): 441 to 510 s each on 16 vCPUs (AMD EPYC).", "relaxations with a learned potential, and not DFT, 3 runs (116 to 121 atoms): 38 to 48 s each on one shared H100.", "checks of the proposed structures with the learned potential PET-MAD and D3(BJ), 3 runs (121 to 123 atoms): 60 to 154 s each on 8 vCPUs (AMD EPYC, Intel Xeon).", "search for the step's paths with the learned potential PET-MAD and D3(BJ) (121 atoms): 7,137 s on 16 vCPUs (AMD EPYC).", "searches for saddles and their ends with a learned potential, and not DFT, 3 runs (121 atoms): 25 to 296 s each on one shared H100.", "single points of a molecule or a capped cluster in HSE06-D3(BJ), ωB97M-V, r²SCAN+rVV10, in a triple-zeta basis, in PySCF, 7 runs (3 to 12 atoms): 14 to 51 s each on 8 vCPUs (AMD EPYC, Intel Xeon).", "CCSD(T) of a molecule or a capped cluster in a triple-zeta basis, with MP2 in a quadruple-zeta one, in PySCF, 7 runs (3 to 12 atoms): 9 to 41 s each on 8 vCPUs (AMD EPYC, Intel Xeon)."]}